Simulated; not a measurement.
{"material": "amorphous Hf₃₂La₃₀Si₂₂Al₁₆ oxide", "nominal_atomic_percent": {"Al": 5.78, "Hf": 11.55, "La": 10.83, "O": 63.9, "Si": 7.94}, "how_its_cells_were_made": "The learned potential PET-MAD-S 1.6 cooled 6 melts of about 100 atoms (starting temperature 4000 to 4500 K) at 88 to 99 K/ps, with its pressure corrected to DFT's, to 45% of their starting temperature, and then to 300 K in a few ps. VASP, in r²SCAN+rVV10 without spin, then relaxed each glass's atoms and volume at 0 K. Springs kept the hot anions from pairing. So fast a quench leaves more disorder than a real glass has, and the composition may really crystallise or unmix.", "cell": "Number 4 of 6. One cell's values scatter about the glass's.", "atoms_in_the_cell": {"Al": 6, "Hf": 12, "La": 10, "O": 64, "Si": 8}, "structure": {"method": "A learned potential's quench, last relaxed in r²SCAN+rVV10 by our DFT code.", "cubic_cell_side_angstrom": 11.189, "positions_angstrom": {"Al": [[8.48, 5.43, 1.51], [0.4, 4.24, 6.92], [10.04, 2.99, 0.62], [2.79, 10.61, 7.26], [0.13, 7.69, 4.32], [4.13, 1.91, 10.77]], "Hf": [[3.12, 5.24, 10.26], [9.95, 3.16, 3.86], [5.79, 10.64, 9.92], [1.4, 1.08, 4.95], [5.79, 0.19, 5.61], [4.98, 7.88, 8.01], [1.75, 4.6, 4.36], [2.33, 7.1, 6.93], [6.73, 2.45, 8.55], [8.09, 6.02, 4.73], [8.86, 9.3, 4.52], [9.16, 8.45, 11.08]], "La": [[10.94, 10.8, 1.91], [2.24, 9.34, 10.47], [0.61, 6.29, 1.06], [0.81, 1.45, 9.52], [3.83, 0.03, 2.29], [8.33, 5.32, 8.46], [4.89, 7.67, 0.94], [3.57, 2.8, 7.34], [9.12, 1.15, 6.58], [6.8, 2.48, 2.93]], "O": [[6.17, 5.37, 4.58], [1.08, 3.35, 2.84], [9.79, 4.71, 0.62], [1.09, 5.33, 9.91], [8.38, 8.8, 9.25], [3.34, 8.91, 7.42], [4.83, 7.37, 3.56], [11.06, 4.2, 5.24], [1.36, 10.94, 6.34], [3.36, 9.19, 1.38], [5.08, 1.37, 9.23], [6.26, 9.76, 7.93], [2.74, 6.98, 0.06], [9.45, 2.3, 2.12], [10.79, 9.36, 3.87], [10.99, 8.49, 0.76], [5.92, 9.46, 2.63], [1.35, 7.81, 5.51], [5.55, 3.73, 7.67], [3.98, 0.52, 6.55], [1.76, 0.22, 3.25], [1.08, 7.55, 8.5], [3.15, 3.16, 9.81], [2.97, 2.01, 1.14], [8.6, 2.96, 7.99], [7.7, 10.95, 4.8], [7.08, 3.96, 10.05], [2.43, 2.78, 5.13], [8.54, 9.68, 2.41], [6.82, 0.56, 1.73], [9.35, 10.54, 11.16], [2.48, 11.14, 8.89], [10.0, 0.26, 8.68], [10.1, 6.87, 9.96], [0.85, 2.7, 7.54], [8.3, 2.71, 4.7], [6.83, 9.54, 0.28], [0.78, 6.28, 3.39], [1.93, 5.12, 6.5], [3.74, 6.39, 8.63], [5.12, 9.5, 5.16], [7.22, 7.99, 4.41], [3.59, 5.18, 4.09], [8.66, 9.33, 6.62], [5.38, 2.81, 0.51], [6.82, 1.22, 6.95], [2.44, 4.59, 1.01], [9.64, 7.34, 4.77], [6.96, 4.56, 1.44], [9.59, 1.9, 10.56], [4.37, 0.12, 11.17], [10.71, 5.42, 7.89], [8.94, 5.01, 3.19], [4.81, 8.76, 9.85], [5.06, 5.41, 11.01], [5.22, 1.24, 4.06], [7.5, 0.58, 9.68], [1.08, 11.04, 0.14], [0.58, 2.78, 0.41], [8.22, 7.06, 0.98], [8.49, 5.19, 6.33], [4.35, 6.79, 6.1], [6.95, 7.37, 7.63], [10.67, 1.42, 4.65]], "Si": [[4.75, 6.1, 4.67], [9.09, 0.46, 10.01], [6.09, 4.19, 0.12], [5.77, 8.62, 4.03], [7.69, 8.87, 7.81], [1.84, 3.13, 1.37], [7.15, 10.21, 1.75], [0.15, 6.35, 9.07]]}}, "density": {"method": "The volume that VASP's r²SCAN+rVV10 gave after the learned potential's quench.", "known_error": "It was 4% from the measured density (root mean square) in 45 oxide glasses and dense films.", "g_per_cm3": 5.86}, "thermal_conductivity": {"method": "Calculated by the harmonic theory of Allen and Feldman, in r²SCAN+rVV10 without spin, by our plane-wave PAW DFT code. That relaxed the cell's atoms again at its volume, to 0.003 eV/Å, and found its force constants by perturbation theory, at 500 eV and Γ. They were interpolated to 4×4×4 wavevectors, with the long-ranged forces of the Born charges. A mode's diffusivity sums its couplings to the others by the heat flux, and we gave that sum's delta function a Gaussian's standard deviation of 1.1 meV, which is four spacings of the lower half of the modes. The modes have Bose–Einstein statistics, and the structure is frozen at every temperature. Anharmonicity, the long free paths of sound waves, any electrons' heat and a film's interfaces are left out.", "known_error": "It usually reads low, and it failed its check on films. For about 55 bulk oxide glasses at room temperature, it gave a median 0.8 of the measured value, and 0.65 to 1.1 for eight in ten. About a quarter of those were measured as diffusivities, which we multiplied by our own heat capacities. For 19 oxide and nitride films the median was 0.8 too, but that range was 0.5 to 1.6, and it predicted the changes between one laboratory's films no better than assuming none. In–Zn and In–Ga–Zn oxides read 0.45 to 0.75, and no oxide of Hf or Zr could be checked. Other temperatures are nearly unchecked, and the cold values can be much lower still, as Si₃N₄'s was at 100 K.", "at_300_k_w_per_m_k": 0.633, "along_x_y_and_z_at_300_k_w_per_m_k": [0.646, 0.613, 0.64], "by_temperature_w_per_m_k": {"100 K": 0.345, "150 K": 0.457, "200 K": 0.536, "250 K": 0.593, "300 K": 0.633, "400 K": 0.685, "500 K": 0.715, "600 K": 0.734}}, "dielectric_response": {"method": "Perturbation theory in r²SCAN+rVV10 by our DFT code, on a shifted 2×2×2 mesh, with the ions' part from the harmonic modes at Γ. One soft mode can dominate that part in a cell.", "known_error": "These weren't themselves checked against measurements. In 356 oxide cells both constants were a median 2% above those of a method in VASP, whose static constant erred by about 25% against measured oxides. That one was 1.6 to 1.8 times too high for five of nine films with much La or Zr, and only 0.4 to 0.6 of the four highest measured constants, those of Nb₂O₅, SrTa₂O₆, LaLuO₃ and a bismuth borate.", "electronic_dielectric_constant": 3.46, "static_dielectric_constant": 14.6, "mean_born_charges_e": {"Al": 2.83, "Hf": 4.59, "La": 4.06, "O": -2.18, "Si": 3.36}}, "run_times": ["r²SCAN+rVV10 relaxation, perturbation theory with a field and Allen–Feldman sums in our DFT code (100 atoms): 743 s on 16 vCPUs (AMD EPYC)."]}